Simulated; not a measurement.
{"formula": "Ba3IrO7", "space_group": "P4/mbm", "property": "surface energy and work function", "of": {"face": "(0 0 1)", "terminations": ["half a plane of O, with BaIrO2 at 1.34 Å beneath it as cut", "half a plane of O, with Ba2O at 1.49 Å beneath it as cut"]}, "method": {"name": "r²SCAN on a slab", "program": "dft", "known_error": "In our r²SCAN tests on four faces of Fe and Ni, work functions were 0.25 to 1.0 eV too low, and Fe's mean surface energy matched measurement; other magnets' are untested."}, "notes": ["The slab was started in the crystal's magnetic order, and no other was tried at the face.", "The surface stress is rough: in our test on one face of a metal, it went from 0.8 to 1.9 N/m with the mesh and the thickness.", "The moments are sizes, for each element's outermost atoms, however deep those lie. Each is within a sphere whose radius is about 0.4 of its atom's shortest bond, so a change in that bond at the face changes the value by that alone.", "The cut leaves half of one plane on each side, and a face that ends in a whole plane can have very different values.", "The cut breaks 19.6 Ba–O (2.67 to 2.84 Å) and 3.3 Ir–O (1.86 Å) bonds per nm², for the two new faces together.", "The slab's two sides differ, so its energy and stress are their means, and any pair of numbers is in the order of the terminations.", "The slab is bare and stoichiometric. A learned potential (PET-OMat) chose its cut and starting positions, from which r²SCAN relaxed it, with its middle held. A reconstruction may have been missed, and no other thickness was tried.", "The values leave out spin–orbit coupling.", "The remaining notes are on the crystal's structure and ground state.", "Without a U, r²SCAN can turn an insulating oxide or halide with moments into a metal.", "The magnetic orders were compared without spin–orbit coupling, which is strong on Ir, and can change which is lowest.", "r²SCAN can give a metal moments that are too large, or that the real one lacks, and can choose the wrong order."], "caution": "Some of these results are doubtful; see the notes after them.", "values": {"mean_surface_energy_J_per_m2": 0.81, "work_function_eV": [5.75, 4.64], "mean_tensile_surface_stress_averaged_over_directions_N_per_m": 0.4, "outer_atoms_move_out_from_slab_middle_A": [{"O": -0.1}, {"O": -0.26}], "moment_within_spheres_of_topmost_atoms_μB": [{"Ir": 0.53}, {"Ir": 0.56}], "their_moment_within_spheres_in_the_crystal_μB": [{"Ir": 0.43}, {"Ir": 0.43}]}, "structure": {"cell": {"a": 7.833, "c": 5.663}, "sites": [["Ba", "2a", 0, 0, 0], ["Ba", "4h", 0.1833, 0.6833, 0.5], ["Ir", "2d", 0, 0.5, 0], ["O", "2b", 0, 0, 0.5], ["O", "4g", 0.1701, 0.6701, 0], ["O", "8k", 0.3829, 0.8829, 0.2364]], "relaxed_in": "r²SCAN", "starting_structure": "a calculated one from the Alexandria database", "slab": {"atoms": 44, "thickness_A": 11.3, "surface_cell": {"a": 7.83, "b": 7.83, "gamma": 90.0}}}, "ground_state": {"method": "r²SCAN", "program": "dft", "energy_above_hull_meV_per_atom": 112, "magnetic_order": "ferromagnetic", "kind_of_order_is_decided_in_this_method": false}, "notes_on_the_results": {"notes": ["Relaxing moves O atoms by up to 1.5 Å, so the values are of a face that has rearranged, and may no longer end as it was cut.", "Another cut of this face gives 0.91 J/m², as the mean of its two sides.", "Another cut of this face gives 0.95 J/m².", "The remaining notes are on the crystal's structure and ground state.", "The magnetic order is undecided, since the lowest states are too close to rank with confidence."]}, "run_times": {"this_property": ["The learned potential PET-OMat, first guess at the structure, which DFT may not use (22 atoms): 13 s on 4 vCPUs (Intel Xeon).", "The learned potential PET-OMat, screening and relaxations of candidate slabs, 6 runs: from 8 s (at most 96 atoms) to 11 min (at most 96 atoms, 9 faces) on 16 vCPUs, summing to 31 min.", "r²SCAN relaxation in a fixed cell, 5 runs (spin-polarised, cell with vacuum): from 85 s (44 atoms, 25 k-points, 6 steps) to 11 min (110 atoms, 10 k-points, 11 steps) on 16 vCPUs (AMD EPYC), summing to 23 min.", "r²SCAN single point, 8 runs (spin-polarised): from 35 s (22 atoms, 588 k-points) to 11 min (110 atoms, 21 k-points, cell with vacuum) on 16 vCPUs, summing to 26 min.", "Together these used 21 vCPU-hours.", "These runs were for 5 cuts of its faces together."]}}